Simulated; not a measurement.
{"formula": "Ag3Zn2Al3", "space_group": "P-1", "property": "Bader charges", "method": {"name": "r²SCAN, with Bader's analysis of the density", "program": "our DFT code", "known_error": "In our tests on over 100 crystals, our DFT code's and VASP's mean charges of an element differed by 0.01 e in the median, and by about 0.3 e at most, in perchlorates, where our DFT code's match a calculation with all the electrons."}, "notes": ["Sites are numbered by element in the order of the structure's list, and are given only where an element's atoms differ by 0.05 e or more.", "A Bader charge is not an oxidation state: in a salt it's usually smaller, and in an alloy it also counts how the atoms share the space.", "Our own script averages the atoms' charges, and gives any maximum of the density on a bond between two like atoms of a non-metal or metalloid to those atoms.", "Electrons between the atoms, as in an electride, count as an atom's unless the density has a maximum there.", "The remaining notes are on the crystal's structure and ground state.", "The crystal's structure is within 0.1 Å of space group C2/m."], "structure": {"cell": {"a": 4.78, "b": 4.961, "c": 6.397, "alpha": 103.9, "beta": 103.48, "gamma": 112.06}, "sites": [["Ag", "1a", 0, 0, 0], ["Ag", "2i", 0.1305, 0.6297, 0.2613], ["Zn", "2i", 0.2512, 0.2514, 0.5028], ["Al", "1e", 0.5, 0.5, 0], ["Al", "2i", 0.3745, 0.8752, 0.7486]], "relaxed_in": "r²SCAN", "starting_structure": "a calculated one from the Alexandria database"}, "values": {"mean_charges_e": {"Ag": -0.77, "Zn": -0.07, "Al": 0.82}, "charges_of_unlike_sites_e": {"Ag1": -0.86, "Ag2": -0.73}, "mean_basin_volumes_Å3": {"Ag": 20.0, "Zn": 15.1, "Al": 12.5}}, "ground_state": {"method": "r²SCAN", "program": "our DFT code", "energy_above_hull_meV_per_atom": 51, "magnetic_order": "none"}, "run_times": {"this_property": ["Our DFT code, r²SCAN single point with Bader charges (8 atoms, 770 k-points): 17 s on 16 vCPUs (AMD EPYC)."]}}